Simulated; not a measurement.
{"formula": "GeSe", "space_group": "Imm2", "property": "refractive index and optical absorption", "method": {"name": "r²SCAN+rVV10 by independent particles, moved to HSE06's gap, without excitons, local fields, phonons or spin–orbit coupling", "program": "dft", "known_error": "In our tests on 54 crystals with direct gaps over 1.2 eV, it missed the refractive index measured below the gap by 3% on average, while Abbe numbers were about a quarter too high, and absorption near the edge was often only half the measured."}, "notes": ["Coordinates of k are in the reciprocal axes of the conventional cell."], "caution": "Some of these results are doubtful; see the notes after them.", "structure": {"cell": {"a": 3.716, "b": 14.071, "c": 5.819}, "sites": [["Ge", "2a", 0, 0, 0], ["Ge", "4d", 0, 0.1738, 0.4941], ["Se", "2b", 0, 0.5, 0.7948], ["Se", "4d", 0, 0.2023, 0.0591]], "relaxed_in": "r²SCAN+rVV10", "starting_structure": "a calculated one from the Alexandria database"}, "values": {"refractive_index_at_long_wavelengths": 3.49, "electronic_permittivity": 12.2, "refractive_index_at_589_nm": 4.26, "refractive_index_at_589_nm_by_polarisation": {"along a": 4.2, "along b": 4.56, "along c": 4.0}, "birefringence_at_long_wavelengths": 0.35, "birefringence_at_589_nm": 0.555, "abbe_number": null, "onset_of_direct_absorption_at_1_per_μm_eV": 1.54, "onset_above_band_gap_eV": 0.55, "onset_of_direct_absorption_at_10_per_μm_eV": 2.2, "direct_absorption_at_589_nm_per_μm": 8.5, "efficiency_of_an_ideal_solar_cell_0.5_μm_thick_by_direct_absorption_percent": 17.2}, "measured": ["Measured on GeSe (Pnma): refractive index 4.25 (at 589 nm)."], "ground_state": {"method": "r²SCAN+rVV10", "program": "dft", "energy_above_hull_meV_per_atom": 105, "magnetic_order": "none"}, "notes_on_the_results": {"notes": ["Every transition is moved up by 0.31 eV, which makes the least direct gap 1.53 eV, as in HSE06. The band gap in HSE06 is 0.99 eV, and without phonons nothing is absorbed between the two.", "The transition across r²SCAN+rVV10's least direct gap, at a point near k = (0, 0.54, 0.33), is allowed: its Kane energy 2|p|²/m is 2.39 eV, as a mean over polarisations (0.00 along a, 5.9 along b and 1.3 along c).", "Some polarisation reaches 1 per μm at 1.53 eV, and at 1.93 eV all of them do, a spread of 0.40 eV. By axis, it is first reached at 1.93 eV along a, 1.53 eV along b and 1.57 eV along c.", "Up to 9 eV, the mean ε₂, smoothed by 0.1 eV, has a peak of 21 at 3.8 eV.", "Light of 589 nm lies above the direct gap, so the index there is the real part of a complex one, which we haven't tested and which can change fast with the wavelength. The mean index rises by 0.4010 from 656 to 486 nm, for an Abbe number of 8.1, which doesn't count, since the crystal absorbs at or near those wavelengths.", "Sunlight (AM1.5G) offers 48.8 mA/cm² above the band gap of 0.99 eV, of which a film 500 nm thick on a mirror, with no reflection at its front, absorbs 27.3 by direct transitions. With only the radiative loss of a perfect absorber with that gap, a film's efficiency would be 17.2%. With so indirect a gap a real film also absorbs with a phonon's help, as silicon does, and could be far more efficient.", "Spin–orbit coupling, which is left out, narrows the band gap by 0.06 eV, and may move the onsets by as much.", "The onsets share the error of HSE06's gap. In our tests on 27 semiconductors to which it gave under 1 eV, HSE06 missed the measured gap by 0.2 eV on average.", "The remaining notes are on the crystal's structure and ground state.", "The crystal lies 105 meV per atom above another structure of this formula, one from Alexandria in space group R-3m, whose strongest bonds, judged by their lengths, form layers.", "Another structure of this formula, a measured one (COD 1528768) in space group Pnma, whose strongest bonds, judged by their lengths, form layers, lies 76 meV per atom below the crystal.", "At its size, the gap in r²SCAN+rVV10 is typically 20 to 40% too narrow, by our tests, and can be under half the real one."]}, "run_times": {"this_property": ["HSE06 single point with band energies (6 atoms, 135 k-points, bands at 9 k-points): 72 s on 16 vCPUs (Intel Xeon).", "r²SCAN+rVV10 single point with independent-particle optics (6 atoms, 240 k-points, 120-point k-mesh for the optics, 74 bands, k·p interpolation between the k-points): 43 s on 4 vCPUs (Intel Xeon).", "r²SCAN+rVV10 single point with independent-particle optics (6 atoms, 240 k-points, 1 k-point for the optics, 10 empty bands): 40 s on 4 vCPUs (Intel Xeon).", "Together these used 25 vCPU-minutes."]}}